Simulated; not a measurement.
{"material": "amorphous Si₇₃Al₂₇ oxynitride with 62% N", "nominal_atomic_percent": {"Al": 11.14, "N": 36.42, "O": 22.32, "Si": 30.12}, "how_its_cells_were_made": "The learned potential PET-MAD-S 1.6 cooled 6 melts of about 103 atoms (starting temperature 3800 to 4200 K) at 84 to 93 K/ps, with its pressure corrected to DFT's, to 45% of their starting temperature, and then to 300 K in a few ps. VASP, in r²SCAN+rVV10 without spin, then relaxed each glass's atoms and volume at 0 K. Springs kept the hot anions from pairing. So fast a quench leaves more disorder than a real glass has, and the composition may really crystallise or unmix.", "cells": 6, "density": {"method": "The volume that VASP's r²SCAN+rVV10 gave after the learned potential's quench.", "known_error": "It was 4% from the measured density (root mean square) in 45 oxide glasses and dense films.", "g_per_cm3": 2.89}, "thermal_conductivity": {"method": "Calculated by the harmonic theory of Allen and Feldman, in r²SCAN+rVV10 without spin, by our plane-wave PAW DFT code. That relaxed each cell's atoms again at its volume, to 0.003 eV/Å, and found its force constants by perturbation theory, at 500 eV and Γ. They were interpolated to 4×4×4 wavevectors, with the long-ranged forces of the Born charges. A mode's diffusivity sums its couplings to the others by the heat flux, and we gave that sum's delta function a Gaussian's standard deviation of 1.6 to 1.7 meV, which is four spacings of the lower half of the modes. The modes have Bose–Einstein statistics, and the structure is frozen at every temperature. Anharmonicity, the long free paths of sound waves, any electrons' heat and a film's interfaces are left out.", "known_error": "It usually reads low, and it failed its check on films. For about 55 bulk oxide glasses at room temperature, it gave a median 0.8 of the measured value, and 0.65 to 1.1 for eight in ten. About a quarter of those were measured as diffusivities, which we multiplied by our own heat capacities. For 19 oxide and nitride films the median was 0.8 too, but that range was 0.5 to 1.6, and it predicted the changes between one laboratory's films no better than assuming none. In–Zn and In–Ga–Zn oxides read 0.45 to 0.75, and no oxide of Hf or Zr could be checked. Other temperatures are nearly unchecked, and the cold values can be much lower still, as Si₃N₄'s was at 100 K.", "numerical_tests": "In tests on three to fourteen oxide cells each, other k-points, a higher cutoff or HSE06 moved the value at 300 K by under 2%. Twice the atoms moved Al₂O₃'s by 2%, and SiO₂'s by −1 ± 8%. VASP's force constants, with our own sum, agreed within 3% in two cells.", "cautions": ["Some of these results are doubtful; see the notes after them."], "at_300_k_w_per_m_k": 1.26, "its_standard_error_over_the_cells": 0.03, "by_cell_at_300_k_w_per_m_k": {"1": 1.16, "2": 1.2, "3": 1.3, "4": 1.3, "5": 1.34, "6": 1.29}, "thermal_diffusivity_at_300_k_mm2_per_s": 0.61, "by_temperature_w_per_m_k": {"100 K": 0.481, "150 K": 0.765, "200 K": 0.981, "250 K": 1.14, "300 K": 1.26, "400 K": 1.43, "500 K": 1.52, "600 K": 1.59}, "notes_on_the_results": {"cautions": ["In cells 2, 3, 4, 5 and 6, halving or doubling the Gaussian changes the value at 100 K by 10 to 14%."]}}, "minimum_thermal_conductivity": {"method": "Cahill and Pohl's formula, for comparison, with the speeds of sound from Voigt's averages of VASP's r²SCAN+rVV10 elastic constants. For those a learned potential proposed how the ions follow a strain.", "known_error": "For about 75 oxides and nitrides, the value at 300 K was a median 1.0 times the measured one, and 0.7 to 1.6 for eight in ten. Such cells' Young's moduli average about a fifth under the measured ones, so the speeds are probably a tenth low.", "longitudinal_and_transverse_speeds_km_per_s": [8.59, 5.0], "at_300_k_w_per_m_k": 1.5, "at_high_temperature_w_per_m_k": 2.0}, "thermodynamics": {"method": "Our harmonic sums over the same r²SCAN+rVV10 modes of our DFT code, at constant volume.", "known_error": "They weren't checked against measurements. They leave out anharmonicity, expansion, the glass transition and the configurational entropy.", "heat_capacity_j_per_g_k": {"100 K": 0.192, "150 K": 0.348, "200 K": 0.491, "250 K": 0.614, "300 K": 0.717, "400 K": 0.87, "500 K": 0.971, "600 K": 1.04}, "vibrational_entropy_at_300_k_j_per_k_and_mole_of_atoms": 11.4, "zero_point_energy_mev_per_atom": 106.0}, "vibrations": {"method": "Our sums over the same harmonic r²SCAN+rVV10 modes and Allen–Feldman diffusivities of our DFT code, with the cells pooled. A participation ratio is 1 where all atoms share a mode's energy equally.", "known_error": "They weren't checked against measurements. In four cells of various glasses, VASP's wavenumbers agreed within about 5 cm⁻¹ (root mean square). So small a cell describes the lowest band poorly, and overstates a localised mode's participation ratio.", "columns": ["per cent of the modes", "their mean diffusivity in mm²/s", "per cent of the conductivity at 300 K", "their mean participation ratio at Γ", "per cent of the infrared intensity at Γ, by the Born charges of every cell"], "by_wavenumber_per_cm": {"0 to 100": [1.6, 1.8, 8.0, 0.24, 0.2], "100 to 200": [8.7, 0.889, 20.9, 0.45, 0.9], "200 to 300": [12.7, 0.727, 23.3, 0.47, 2.0], "300 to 400": [13.6, 0.646, 19.8, 0.48, 3.9], "400 to 500": [11.8, 0.517, 12.0, 0.47, 6.9], "500 to 600": [8.8, 0.455, 6.6, 0.42, 6.8], "600 to 700": [8.4, 0.348, 4.0, 0.37, 7.8], "700 to 800": [8.6, 0.224, 2.1, 0.29, 16.2], "800 to 900": [8.1, 0.217, 1.5, 0.23, 19.4], "900 to 1000": [7.2, 0.228, 1.0, 0.19, 17.7], "1000 to 1100": [6.0, 0.237, 0.7, 0.15, 10.6], "1100 to 1200": [3.5, 0.218, 0.3, 0.09, 5.8], "1200 to 1300": [1.0, 0.088, 0.0, 0.03, 1.5], "1300 to 1400": [0.1, 0.019, 0.0, 0.02, 0.2], "1400 to 1500": [0.1, 0.042, 0.0, 0.02, 0.2]}}, "dielectric_response": {"method": "Perturbation theory in r²SCAN+rVV10 by our DFT code, on a shifted 2×2×2 mesh, with the ions' part from the harmonic modes at Γ. One soft mode can dominate that part in a cell, so these are medians over every cell.", "known_error": "These weren't themselves checked against measurements. In 356 oxide cells both constants were a median 2% above those of a method in VASP, whose static constant erred by about 25% against measured oxides. That one was 1.6 to 1.8 times too high for five of nine films with much La or Zr, and only 0.4 to 0.6 of the four highest measured constants, those of Nb₂O₅, SrTa₂O₆, LaLuO₃ and a bismuth borate.", "electronic_dielectric_constant": 3.47, "static_dielectric_constant": 7.93, "mean_born_charges_e": {"Al": 2.8, "N": -2.3, "O": -1.95, "Si": 3.2}}, "run_times": ["r²SCAN+rVV10 relaxation, perturbation theory with a field and Allen–Feldman sums in our DFT code, 6 runs (102 to 104 atoms): 383 to 448 s each on 16 vCPUs (AMD EPYC)."]}